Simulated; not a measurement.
{"formula": "SrZnGe", "space_group": "P6_3/mmc", "property": "band gap", "method": {"name": "HSE06, without phonons or spin–orbit coupling", "program": "dft", "known_error": "In our tests HSE06 closed several narrow gaps, of up to 0.3 eV, and an optical one of 0.75 eV. A zero can also be false where the real crystal has a lower symmetry."}, "caution": "The crystal's structure or ground state is in some doubt; see the notes after the results.", "values": {"band_gap_eV": 0.0}, "structure": {"cell": {"a": 4.339, "c": 8.992}, "sites": [["Sr", "2a", 0, 0, 0], ["Zn", "2c", "1/3", "2/3", 0.25], ["Ge", "2d", "1/3", "2/3", 0.75]], "relaxed_in": "r²SCAN", "starting_structure": "a calculated one from the Open Quantum Materials Database"}, "ground_state": {"method": "r²SCAN", "program": "dft", "energy_above_hull_meV_per_atom": 0, "band_gap_eV": 0.0, "magnetic_order": "none"}, "notes_on_the_results": {"notes": ["The valence and conduction bands overlap, by at least 0.22 eV.", "The remaining notes are on the crystal's structure and ground state.", "Learned potentials relaxed some other structures of this formula and put them higher, and DFT didn't calculate them, so one may still be lower."]}, "run_times": {"this_property": ["HSE06 single point with band energies (6 atoms, 108 k-points, bands at 4 k-points): 16 s on 16 vCPUs (AMD EPYC)."]}}